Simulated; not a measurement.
{"formula": "C7H12Li2O11S", "space_group": "P-1", "property": "surface energy and band edges", "of": {"face": "(1 -1 0)", "termination": "Li, with O at 0.25 Å and H at 0.89 Å beneath it as cut"}, "method": {"name": "r²SCAN+rVV10 on a slab, with HSE06 for the band edges that are marked so", "program": "dft", "known_error": "In our tests on ten faces, ionisation energies were on average 0.4 eV off in HSE06 and 0.8 in r²SCAN, and up to 1.1 and 1.7 too low (MgO), and seven faces' affinities 0.3 and 0.4 eV off on average, and up to 0.9 and 1.2; the surface energy is untested."}, "notes": ["Layers, chains or molecules can stay where the learned potential left them, with forces under the limit, so the outer atoms' moves are unsure.", "The cut isn't flat, but goes round some atoms.", "The cut breaks 4.5 Li–O (2.04 to 2.13 Å) bonds per nm², besides 4.5 H···O (1.86 to 1.91 Å) hydrogen bonds, for the two new faces together.", "The slab is bare and stoichiometric. A learned potential (PET-OMat) chose its cut and starting positions, from which r²SCAN+rVV10 relaxed it, with its middle held. A reconstruction may have been missed.", "The remaining notes are on the crystal's structure and ground state.", "The gap in r²SCAN+rVV10 is typically 20 to 30% too narrow, by our tests."], "values": {"surface_energy_J_per_m2": 0.31, "ionisation_energy_eV": 5.4, "electron_affinity_eV": 2.49, "ionisation_energy_hse06_eV": 5.88, "electron_affinity_hse06_eV": 2.14, "gap_at_face_eV": 2.91, "tensile_surface_stress_averaged_over_directions_N_per_m": -0.1, "outer_atoms_move_out_from_slab_middle_A": {"Li": -0.42}}, "structure": {"cell": {"a": 7.455, "b": 7.765, "c": 11.476, "alpha": 100.93, "beta": 92.53, "gamma": 116.62}, "sites": [["Li", "2i", 0.0277, 0.4724, 0.1964], ["Li", "2i", 0.0408, 0.9047, 0.8504], ["H", "2i", 0.0873, 0.267, -0.0122], ["H", "2i", 0.1226, 0.4275, 0.6051], ["H", "2i", 0.2249, 0.6428, 0.9965], ["H", "2i", 0.2762, 0.3861, 0.0902], ["H", "2i", 0.2601, 0.0678, 0.7019], ["H", "2i", 0.3085, 0.5583, 0.8902], ["H", "2i", 0.3583, 0.0908, 1.0111], ["H", "2i", 0.407, 0.0066, 0.89], ["H", "2i", 0.36, 0.5626, 0.4131], ["H", "2i", 0.4328, 0.3262, 0.8874], ["H", "2i", 0.4945, 0.2568, 0.3888], ["H", "2i", 0.4829, 0.419, 0.7771], ["C", "2i", 0.0316, 0.2982, 0.4087], ["C", "2i", 0.1057, 0.8169, 0.4097], ["C", "2i", 0.1131, 0.8555, 0.5351], ["C", "2i", 0.248, 0.963, 0.3599], ["C", "2i", 0.2561, 0.0385, 0.6055], ["C", "2i", 0.3892, 0.1457, 0.4307], ["C", "2i", 0.3918, 0.1847, 0.5547], ["O", "2i", 0.0086, 0.2762, 0.2968], ["O", "2i", 0.0338, 0.3554, 0.6623], ["O", "2i", 0.0434, 0.8994, 0.1548], ["O", "2i", 0.1276, 0.3028, 0.0744], ["O", "2i", 0.1761, 0.4506, 0.4789], ["O", "2i", 0.2391, 0.7231, 0.1656], ["O", "2i", 0.219, 0.6178, 0.91], ["O", "2i", 0.3275, 0.0701, 0.9245], ["O", "2i", 0.4119, 0.0762, 0.1736], ["O", "2i", 0.4715, 0.4503, 0.8627], ["O", "2i", 0.4784, 0.6373, 0.3724], ["S", "2i", 0.2368, 0.9133, 0.2032]], "relaxed_in": "r²SCAN+rVV10", "starting_structure": "a measured one from the Crystallography Open Database", "slab": {"atoms": 198, "thickness_A": 19.3, "surface_cell": {"a": 8.0, "b": 11.48, "gamma": 103.0}}}, "ground_state": {"method": "r²SCAN+rVV10", "program": "dft", "energy_above_hull_meV_per_atom": 97, "magnetic_order": "none"}, "notes_on_the_results": {"notes": ["Another cut of this face gives 0.26 J/m².", "The remaining notes are on the crystal's structure and ground state.", "Its volume ends 6% smaller than in the measured structure from which it began. The calculation leaves out thermal and zero-point expansion."]}, "run_times": {"this_property": ["The learned potential PET-OMat, first guess at the structure, which DFT may not use (66 atoms): 28 s on 4 vCPUs (AMD EPYC).", "The learned potential PET-OMat, screening and relaxations of candidate slabs, 5 runs: from 9 s (at most 128 atoms) to 29 min (at most 200 atoms, 12 faces) on 16 vCPUs, summing to 40 min.", "r²SCAN+rVV10 relaxation in a fixed cell, 8 runs (cell with vacuum): from 23 s (66 atoms, 9 k-points, 9 steps) to 7.7 min (198 atoms, 6 k-points, 7 steps) on 16 vCPUs, summing to 15 min.", "r²SCAN+rVV10 single point, 15 runs: from 7 s (66 atoms, 24 k-points) to 53 s (198 atoms, 6 k-points, cell with vacuum) on 16 vCPUs, summing to 5.2 min.", "r²SCAN+rVV10 single point with band energies, 5 runs: from 6 s (66 atoms, 18 k-points, bands at 1 k-point) to 9.2 min (198 atoms, 6 k-points, bands at 17 k-points, cell with vacuum) on 16 vCPUs, summing to 12 min.", "HSE06 single point with band energies (66 atoms, 18 k-points, bands at 4 k-points): 55 s on 32 vCPUs (Intel Xeon).", "HSE06 single point, 4 runs (4 k-points, cell with vacuum): from 61 s (66 atoms) to 1.9 min (132 atoms) on 16 vCPUs, summing to 6.5 min.", "Together these used 22 vCPU-hours.", "These runs were for 4 cuts of its faces together."]}}